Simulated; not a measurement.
{"formula": "ZnMnSnSe4", "space_group": "Imma", "property": "altermagnetism and spin splitting", "method": {"name": "r²SCAN", "program": "dft", "known_error": "Its classing of a given order agreed with a second analysis for all 137 antiferromagnets in our tests, so it is as sure as the calculated order and structure."}, "notes": ["The values leave out spin–orbit coupling.", "The remaining notes are on the crystal's structure and ground state.", "Without a U, r²SCAN can turn an insulating sulfide or selenide with moments into a metal, as r²SCAN did GaV₄S₈ in our tests, though most such metals had no gap in HSE06 either.", "r²SCAN can give a metal moments that are too large, or that the real one lacks, and can choose the wrong order."], "values": {"is_altermagnet": false, "largest_spin_moment_within_a_sphere_μB": 4.3, "best_other_order_less_best_altermagnet_meV_per_magnetic_atom": -29}, "structure": {"cell": {"a": 7.661, "b": 7.832, "c": 11.081}, "sites": [["Zn", "4e", 0, 0.25, 0.6438], ["Mn", "4c", 0.25, 0.25, 0.25], ["Sn", "4a", 0, 0, 0], ["Se", "8h", 0, 0.0182, 0.2439], ["Se", "8i", 0.2495, 0.25, 0.4945]], "relaxed_in": "r²SCAN", "starting_structure": "a calculated one from the Alexandria database"}, "ground_state": {"method": "r²SCAN", "program": "dft", "energy_above_hull_meV_per_atom": 46, "magnetic_order": "antiferromagnetic"}, "notes_on_the_results": {"notes": ["In the calculated order, spins are parallel out to 3.83 Å, and opposed in half of the Mn–Mn pairs at 6.78 Å and in none at 7.66 Å. The real crystal's pattern can be another.", "It isn't an altermagnet, since a translation takes one spin's atoms to the other's, which makes the two spins' bands the same at every k-point. Of the orders that were searched, the best altermagnet lies 29 meV per Mn higher. That compares the best order of each sort on the structure and k-points of the search's rougher runs, and so leaves out what each gains by relaxing."]}}